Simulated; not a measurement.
{"material": "amorphous Zn₆₅Ge₂₅Ga₁₀ oxide", "nominal_atomic_percent": {"Ga": 4.35, "Ge": 10.87, "O": 56.52, "Zn": 28.26}, "how_its_cells_were_made": "The learned potential PET-MAD-S 1.6 cooled 6 melts of about 100 atoms (starting temperature 3100 to 3500 K) at 69 to 78 K/ps, with its pressure corrected to DFT's, to 45% of their starting temperature, and then to 300 K in a few ps. VASP, in r²SCAN+rVV10 without spin, then relaxed each glass's atoms and volume at 0 K. Springs kept the hot anions from pairing. So fast a quench leaves more disorder than a real glass has, and the composition may really crystallise or unmix.", "cell": "Number 6 of 6. One cell's values scatter about the glass's.", "atoms_in_the_cell": {"Ga": 4, "Ge": 11, "O": 56, "Zn": 28}, "structure": {"method": "A learned potential's quench, last relaxed in r²SCAN+rVV10 by our DFT code.", "cubic_cell_side_angstrom": 10.702, "positions_angstrom": {"Ga": [[10.68, 8.8, 3.75], [3.99, 7.01, 6.55], [7.02, 7.61, 7.33], [9.25, 4.57, 0.71]], "Ge": [[2.97, 7.96, 4.19], [1.76, 6.78, 9.25], [9.01, 9.26, 6.06], [2.7, 0.43, 3.95], [5.74, 0.77, 3.49], [4.65, 3.73, 0.66], [6.82, 4.79, 6.14], [8.4, 2.36, 3.09], [8.78, 7.54, 1.75], [1.38, 4.49, 0.92], [9.99, 3.66, 5.71]], "O": [[6.64, 9.96, 10.22], [6.86, 2.09, 3.89], [1.1, 10.26, 4.49], [8.99, 7.85, 10.68], [5.08, 2.07, 0.11], [2.88, 3.36, 0.62], [5.09, 5.47, 6.91], [8.35, 8.87, 7.74], [7.82, 7.98, 5.46], [4.47, 8.34, 0.42], [5.42, 8.21, 6.55], [8.26, 3.77, 2.11], [1.51, 8.4, 9.83], [6.47, 0.15, 2.01], [5.1, 4.32, 2.23], [0.06, 3.31, 0.44], [1.42, 7.64, 3.38], [8.33, 4.35, 5.17], [8.48, 4.81, 9.74], [9.61, 3.52, 7.44], [2.19, 5.58, 10.42], [7.81, 6.04, 1.38], [2.34, 0.06, 0.36], [9.2, 9.91, 4.33], [10.04, 9.05, 1.97], [3.45, 2.67, 8.03], [9.49, 0.24, 6.56], [10.65, 5.26, 5.17], [3.76, 3.71, 4.89], [7.35, 8.41, 2.47], [9.54, 7.03, 3.34], [3.04, 8.74, 5.84], [2.7, 6.38, 5.34], [4.14, 1.26, 3.02], [5.46, 4.79, 10.24], [3.23, 9.55, 3.21], [9.03, 1.15, 2.01], [3.23, 0.77, 5.6], [0.52, 6.29, 8.09], [7.85, 5.93, 7.14], [6.5, 3.31, 7.06], [1.69, 1.62, 3.08], [10.6, 8.31, 5.87], [6.21, 7.28, 9.02], [9.66, 2.48, 4.3], [10.65, 5.7, 1.19], [1.35, 0.2, 7.8], [3.26, 6.93, 8.31], [6.3, 5.55, 4.57], [0.88, 2.69, 5.73], [5.78, 10.22, 4.72], [4.23, 10.35, 8.39], [9.97, 10.58, 10.03], [4.52, 7.27, 3.69], [1.79, 4.6, 2.67], [8.15, 1.95, 9.9]], "Zn": [[6.16, 8.25, 4.36], [6.85, 5.0, 2.76], [4.35, 1.46, 9.13], [6.78, 1.09, 0.19], [10.48, 0.89, 4.92], [6.02, 9.03, 1.21], [0.97, 6.53, 6.21], [8.76, 6.29, 4.95], [7.86, 3.12, 8.47], [10.17, 0.45, 8.27], [2.39, 10.15, 9.24], [2.09, 3.27, 4.13], [0.06, 9.01, 0.2], [8.34, 9.41, 9.63], [1.39, 9.64, 6.37], [4.53, 10.1, 6.35], [2.66, 1.61, 1.38], [3.18, 9.34, 1.28], [0.47, 5.88, 3.21], [7.13, 6.15, 10.25], [5.15, 8.94, 9.38], [4.77, 5.79, 8.85], [2.14, 1.85, 6.93], [9.78, 1.61, 0.23], [9.54, 5.35, 8.24], [4.34, 5.24, 3.94], [8.34, 10.16, 2.6], [4.42, 3.49, 6.63]]}}, "density": {"method": "The volume that VASP's r²SCAN+rVV10 gave after the learned potential's quench.", "known_error": "It was 4% from the measured density (root mean square) in 45 oxide glasses and dense films.", "g_per_cm3": 5.15}, "thermal_conductivity": {"method": "Calculated by the harmonic theory of Allen and Feldman, in r²SCAN+rVV10 without spin, by our plane-wave PAW DFT code. That relaxed the cell's atoms again at its volume, to 0.003 eV/Å, and found its force constants by perturbation theory, at 500 eV and Γ. They were interpolated to 4×4×4 wavevectors, with the long-ranged forces of the Born charges. A mode's diffusivity sums its couplings to the others by the heat flux, and we gave that sum's delta function a Gaussian's standard deviation of 1 meV, which is four spacings of the lower half of the modes. The modes have Bose–Einstein statistics, and the structure is frozen at every temperature. Anharmonicity, the long free paths of sound waves, any electrons' heat and a film's interfaces are left out.", "known_error": "It usually reads low, and it failed its check on films. For about 55 bulk oxide glasses at room temperature, it gave a median 0.8 of the measured value, and 0.65 to 1.1 for eight in ten. About a quarter of those were measured as diffusivities, which we multiplied by our own heat capacities. For 19 oxide and nitride films the median was 0.8 too, but that range was 0.5 to 1.6, and it predicted the changes between one laboratory's films no better than assuming none. In–Zn and In–Ga–Zn oxides read 0.45 to 0.75, and no oxide of Hf or Zr could be checked. Other temperatures are nearly unchecked, and the cold values can be much lower still, as Si₃N₄'s was at 100 K.", "at_300_k_w_per_m_k": 0.716, "along_x_y_and_z_at_300_k_w_per_m_k": [0.762, 0.68, 0.707], "by_temperature_w_per_m_k": {"100 K": 0.421, "150 K": 0.541, "200 K": 0.622, "250 K": 0.677, "300 K": 0.716, "400 K": 0.764, "500 K": 0.79, "600 K": 0.806}}, "dielectric_response": {"method": "Perturbation theory in r²SCAN+rVV10 by our DFT code, on a shifted 2×2×2 mesh, with the ions' part from the harmonic modes at Γ. One soft mode can dominate that part in a cell.", "known_error": "These weren't themselves checked against measurements. In 356 oxide cells both constants were a median 2% above those of a method in VASP, whose static constant erred by about 25% against measured oxides. That one was 1.6 to 1.8 times too high for five of nine films with much La or Zr, and only 0.4 to 0.6 of the four highest measured constants, those of Nb₂O₅, SrTa₂O₆, LaLuO₃ and a bismuth borate.", "electronic_dielectric_constant": 3.68, "static_dielectric_constant": 11.2, "mean_born_charges_e": {"Ga": 2.96, "Ge": 3.5, "O": -1.95, "Zn": 2.1}}, "run_times": ["r²SCAN+rVV10 relaxation, perturbation theory with a field and Allen–Feldman sums in our DFT code (99 atoms): 537 s on 16 vCPUs (AMD EPYC)."]}